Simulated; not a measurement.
{"formula": "CaLaMg10", "space_group": "Pmmm", "property": "plasma frequency and Fermi velocity", "method": {"name": "r²SCAN", "program": "The DFT code and BoltzTraP2 26.3.1", "known_error": "In our tests on 28 metals, its plasma frequencies missed the measured ones by 13% in the median and were mostly too high, most of all in the magnets Fe and FeSn, at 1.7 and 2.6 times the measured."}, "notes": ["BoltzTraP2 interpolated the bands from 2034 irreducible k-points. The sums over the Fermi surface are at 300 K, without spin–orbit coupling. The plasma frequency is Drude's, unscreened. All electrons are taken to have one mean free path λ, which isn't calculated. Correlations that make electrons heavier are left out."], "values": {"plasma_frequency_eV": 3.63, "rms_fermi_velocity_1e5_m_per_s": 4.92, "resistivity_times_mean_free_path_1e-16_ohm_m2": 20.3, "lowest_plasma_frequency_eV": 2.98, "highest_plasma_frequency_eV": 4.4, "resistivity_times_mean_free_path_along_best_axis_1e-16_ohm_m2": 14.6, "resistivity_times_mean_free_path_along_worst_axis_1e-16_ohm_m2": 29.8}, "structure": {"cell": {"a": 4.972, "b": 6.05, "c": 10.554}, "sites": [["Ca", "1a", 0, 0, 0], ["La", "1g", 0, 0.5, 0.5], ["Mg", "1d", 0.5, 0, 0.5], ["Mg", "1f", 0.5, 0.5, 0], ["Mg", "2q", 0, 0, 0.33], ["Mg", "2r", 0, 0.5, 0.1654], ["Mg", "4v", 0.5, 0.2538, 0.2546]], "relaxed_in": "r²SCAN", "starting_structure": "a calculated one from the Alexandria database"}, "ground_state": {"method": "r²SCAN", "program": "dft", "energy_above_hull_meV_per_atom": 50, "magnetic_order": "none"}, "notes_on_the_results": {"notes": ["The plasma frequency is 4.40 eV along a, 3.36 along b and 2.98 along c, with a root mean square of 3.63. On their own k-mesh, these sums have 0.55 states per eV and atom at the Fermi level.", "The resistivity times λ is 14.6 × 10⁻¹⁶ Ω m² along a, 22.0 along b and 29.8 along c, with a harmonic mean of 20.3."]}, "run_times": {"this_property": ["r²SCAN single point with band energies, 9 runs (12 atoms, 144 k-points): from 10 s (bands at 56 k-points) to 61 s (bands at 2,034 k-points) on 16 vCPUs (AMD EPYC), summing to 3.4 min.", "BoltzTraP2, band interpolation and Boltzmann transport, 5 runs (12 atoms, 9 bands): from 4 s (56 irreducible k-points) to 34 s (2,034 irreducible k-points) on 4 vCPUs (AMD EPYC), summing to 57 s.", "Together these used 58 vCPU-minutes."]}}